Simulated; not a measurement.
{"formula": "Zr4Zn3In", "space_group": "P4/mmm", "property": "Bader charges", "method": {"name": "r²SCAN, with Bader's analysis of the density", "program": "our DFT code", "known_error": "In our tests on over 100 crystals, our DFT code's and VASP's mean charges of an element differed by 0.01 e in the median, and by about 0.3 e at most, in perchlorates, where our DFT code's match a calculation with all the electrons."}, "notes": ["Sites are numbered by element in the order of the structure's list, and are given only where an element's atoms differ by 0.05 e or more.", "A Bader charge is not an oxidation state: in a salt it's usually smaller, and in an alloy it also counts how the atoms share the space.", "Our own script averages the atoms' charges, and gives any maximum of the density on a bond between two like atoms of a non-metal or metalloid to those atoms.", "Electrons between the atoms, as in an electride, count as an atom's unless the density has a maximum there."], "values": {"mean_charges_e": {"Zr": 1.03, "Zn": -1.07, "In": -0.92}, "charges_of_unlike_sites_e": {"Zr1": 1.09, "Zr2": 0.97}, "mean_basin_volumes_Å3": {"Zr": 17.3, "Zn": 19.7, "In": 25.6}}, "structure": {"cell": {"a": 3.259, "c": 14.515}, "sites": [["Zr", "2g", 0, 0, 0.1176], ["Zr", "2g", 0, 0, 0.357], ["Zn", "1c", 0.5, 0.5, 0], ["Zn", "2h", 0.5, 0.5, 0.2352], ["In", "1d", 0.5, 0.5, 0.5]], "relaxed_in": "r²SCAN", "starting_structure": "a calculated one from the Alexandria database"}, "ground_state": {"method": "r²SCAN", "program": "our DFT code", "energy_above_hull_meV_per_atom": 35, "magnetic_order": "none"}, "run_times": {"this_property": ["Our DFT code, r²SCAN single point with Bader charges (8 atoms, 576 k-points): 22 s on 4 vCPUs (AMD EPYC)."]}}